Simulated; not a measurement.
{"formula": "Sr7Al4Ge9", "space_group": "Fmm2", "property": "relaxed structure and formation energy", "method": {"name": "r²SCAN", "program": "dft", "known_error": "On alloys and other crystals with few anions or none in our tests, it missed measured formation enthalpies by 0.05 eV per atom and volumes by 1.5% on average. Its competing phases and elements may have used any of our builds. Put on one zero, their energies agreed within 0.13 meV per atom in nine of ten, but about one magnetic run in fifty ended in another state."}, "notes": ["A learned potential took the relaxation's first steps, and DFT finished it. No distortion of lower symmetry was looked for, except any that an order of spins or orbitals brings, so the crystal may be unstable against one.", "The hull is built from a list of measured and predicted phases of these elements, in the same method. Most of those were relaxed by a learned potential and then loosely by DFT, which in a few left the potential's cell as it was.", "The states at the Fermi level are averaged over about 0.1 eV.", "A label such as Sr1 counts that element's sites, in the structure's order.", "The formation energy is relative to fcc Sr (ferromagnetic in r²SCAN, unlike the real metal; the moments lower that metal by about 8 meV per Sr atom), fcc Al and diamond Ge.", "Our list of phases has no other structure of this formula, so none was compared."], "values": {"formation_energy_eV_per_atom": -0.568, "energy_above_hull_meV_per_atom": 38, "cohesive_energy_eV_per_atom": 3.66, "band_gap_eV": 0.0, "states_at_fermi_level_per_eV_per_atom": 0.37, "unenhanced_sommerfeld_coefficient_mJ_per_K2_per_mol_of_atoms": 0.87, "density_g_per_cm3": 4.37, "volume_Å3_per_atom": 26.11, "magnetic_order": "none", "dimensions_of_bonding": 3, "is_polar": true, "nearest_neighbours_Å": {"Al–Ge": 2.41, "Sr–Ge": 3.07}, "neighbours": {"Sr1": "5 Ge (2 at 3.07, 1 at 3.26 and 2 at 3.57 Å) and 2 Al at 3.46 Å [2 more Ge at 3.84 Å]", "Sr2": "8 Ge at 3.38 to 3.70 Å and 4 Al (2 at 3.44 and 2 at 3.51 Å)", "Sr3": "8 Ge at 3.29 to 3.73 Å and 3 Al (1 at 3.38, 1 at 3.50 and 1 at 3.66 Å)", "Al1": "4 Ge (1 at 2.44, 2 at 2.50 and 1 at 2.60 Å), 1 Al at 3.06 Å and 5 Sr (2 at 3.38, 1 at 3.46 and 2 at 3.50 Å)", "Al2": "3 Ge (1 at 2.41, 1 at 2.45 and 1 at 2.47 Å) and 6 Sr (2 at 3.44, 2 at 3.51 and 2 at 3.66 Å)", "Ge1": "2 Al at 2.60 Å, 2 Ge at 2.74 Å and 5 Sr (1 at 3.26 and 4 at 3.41 Å)", "Ge2": "1 Al at 2.45 Å, 1 Ge at 2.65 Å (Al–Ge–Ge 106°) and 7 Sr at 3.29 to 3.70 Å", "Ge3": "2 Al at 2.41 and 2.44 Å, 1 Ge at 2.53 Å and 6 Sr (2 at 3.29, 2 at 3.41 and 2 at 3.73 Å)", "Ge4": "1 Al at 2.47 Å, 2 Ge at 2.53 and 2.65 Å and 6 Sr (2 at 3.33, 2 at 3.38 and 2 at 3.51 Å)", "Ge5": "2 Al at 2.50 Å, 1 Ge at 2.74 Å and 5 Sr (1 at 3.07, 2 at 3.29 and 2 at 3.50 Å) [1 more Sr at 3.84 Å]"}, "lowest_mixture_of_other_formulas": [{"formula": "Sr3Al2Ge4", "space_group": "C2/m", "share_of_atoms": 0.9, "formation_energy_eV_per_atom": -0.593, "structure_is_from": "the Materials Project"}, {"formula": "SrGe", "space_group": "Cmcm", "share_of_atoms": 0.1, "formation_energy_eV_per_atom": -0.721, "structure_is_from": "the Materials Project"}], "energy_above_that_mixture_meV_per_atom": 38}, "structure": {"cell": {"a": 9.799, "b": 25.198, "c": 8.459}, "sites": [["Sr", "4a", 0, 0, 0], ["Sr", "8b", 0.25, 0.25, 0.0762], ["Sr", "16e", 0.2212, 0.1029, 0.3329], ["Al", "8c", 0, 0.0608, 0.6327], ["Al", "8c", 0, 0.1994, 0.8331], ["Ge", "4a", 0, 0, 0.385], ["Ge", "8c", 0, 0.14, 0.062], ["Ge", "8c", 0, 0.1561, 0.5788], ["Ge", "8c", 0, 0.2029, 0.3139], ["Ge", "8d", 0.2013, 0, 0.6103]], "relaxed_in": "r²SCAN", "before_relaxation": {"source": "a guess, made by putting other elements into another crystal's structure, and relaxing or resizing it with learned potentials", "space_group": "Fmm2", "cell": {"a": 9.829, "b": 25.175, "c": 8.429}, "sites": [["Sr", "4a", 0, 0, 0], ["Sr", "8b", 0.25, 0.25, 0.0746], ["Sr", "16e", 0.2226, 0.1033, 0.334], ["Al", "8c", 0, 0.0613, 0.635], ["Al", "8c", 0, 0.2011, 0.8313], ["Ge", "4a", 0, 0, 0.3877], ["Ge", "8c", 0, 0.1407, 0.0608], ["Ge", "8c", 0, 0.1572, 0.5761], ["Ge", "8c", 0, 0.2019, 0.3116], ["Ge", "8d", 0.2004, 0, 0.6098]]}}, "notes_on_the_results": {"notes": ["The relaxed crystal is itself among the listed phases, one built by analogy with a form of Ba₇Al₄Ge₉.", "No moments survive from a start with parallel spins."]}, "run_times": {"relaxation_and_ground_state": ["The learned potential PET-MAD, first guess at the structure, which DFT may not use (20 atoms): 16 s on 4 vCPUs (AMD EPYC).", "r²SCAN single point, 2 runs (20 atoms): 54 s (72 k-points, light settings) and 2.1 min (25 k-points, spin-polarised) on 4 vCPUs (Intel Xeon).", "r²SCAN single point, 2 runs (20 atoms): 19 s (72 k-points, spin-polarised, light settings) and 33 s (189 k-points) on 16 vCPUs.", "r²SCAN relaxation (20 atoms, 96 k-points, 5 steps): 20 s on 16 vCPUs (AMD EPYC).", "r²SCAN single point with band energies (20 atoms, 96 k-points, bands at 87 k-points): 42 s on 16 vCPUs (AMD EPYC).", "Together these used 44 vCPU-minutes."]}}